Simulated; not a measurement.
{"formula": "La12Co5Al", "space_group": "C2/m", "property": "magnetic moments under pressure", "method": {"name": "r²SCAN, from cells of slightly less and more volume with the shape and atoms relaxed, at 0 K", "program": "dft", "known_error": "In our tests of r²SCAN on three strongly magnetic metals, the net moment's fall with pressure was within 12% of the measured one in two of them, but three times too small in YFe₂, and in 29 crystals whose d ln m/d ln V was 1 or more, another meta-GGA found no magnetic order in half, and typically differed by a factor of two in the rest."}, "notes": ["The remaining notes are on the crystal's structure and ground state.", "r²SCAN puts the magnetic metals Cr, Fe and Co too low in energy beside many of their compounds, so one that has been made can seem unstable, most of all where that element is among its competing phases.", "r²SCAN can give a metal moments that are too large, or that the real one lacks, and can choose the wrong order."], "caution": "The crystal's structure or ground state is in some doubt; see the notes after the results.", "structure": {"cell": {"a": 13.93, "b": 9.996, "c": 9.597, "beta": 131.42}, "sites": [["La", "4i", 0.3111, 0, 0.6234], ["La", "4i", 0.3535, 0, 0.0299], ["La", "8j", 0.0031, 0.1738, 0.6987], ["La", "8j", 0.213, 0.1891, 0.207], ["Co", "2a", 0, 0, 0], ["Co", "4g", 0, 0.307, 0], ["Co", "4i", 0.1417, 0, 0.6328], ["Al", "2d", 0, 0.5, 0.5]], "relaxed_in": "r²SCAN", "starting_structure": "a calculated one from the Alexandria database"}, "values": {"log_moment_slope_with_log_volume": 2.48, "hydrostatic_bulk_modulus_GPa": 40.9}, "ground_state": {"method": "r²SCAN", "program": "dft", "energy_above_hull_meV_per_atom": 45, "magnetic_order": "antiferromagnetic"}, "notes_on_the_results": {"notes": ["With 2% less and more volume (steps of 0.02 in ln V), and the shape and atoms relaxed, in the same magnetic order, the pressure changes by +0.85 and −0.79 GPa, which is a bulk modulus of 40.9 GPa. Each 1% of volume changes a by 0.25%, b by 0.38% and c by 0.32%, and the angles too.", "The integral of the spin density's size, which is 0.34 μB per atom, changes by −4.78% when squeezed and by +5.15% when stretched, so d ln m/d ln V is 2.48.", "The remaining notes are on the crystal's structure and ground state.", "The crystal's relaxation began in space group Immm with 18 atoms in the primitive cell, and didn't keep that symmetry.", "Against the structure on which the magnetic orders were first compared, the lowest one's relaxation strains the crystal by up to 1.9% and shifts atoms by up to 0.24 Å."]}, "run_times": {"this_property": ["r²SCAN relaxation in a fixed cell, 7 runs (36 atoms, 96 k-points, spin-polarised): from 4.9 min (2 steps) to 17 min (6 steps) on 16 vCPUs (Intel Xeon), summing to 61 min."]}}